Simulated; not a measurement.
{"formula": "ScNbPd14", "space_group": "P4/mmm", "property": "electric field gradients and quadrupole couplings", "method": {"name": "r²SCAN", "program": "our DFT code", "known_error": "In our tests on 74 crystals, 83 quadrupole couplings of various elements lay typically 10% from the measured ones, and within 25% four times in five, though small ones can be far off."}, "notes": ["The gradients are for atoms at rest. Vzz is the tensor's principal value of largest size. A coupling is the size of eQVzz/h, for the isotope's tabulated quadrupole moment Q (Stone, IAEA, INDC(NDS)-0833, 2021). A site's number counts its element's sites in the structure's order."], "caution": "Some of these results are doubtful; see the notes after them.", "structure": {"cell": {"a": 5.569, "c": 7.851}, "sites": [["Sc", "1a", 0, 0, 0], ["Nb", "1c", 0.5, 0.5, 0], ["Pd", "1b", 0, 0, 0.5], ["Pd", "1d", 0.5, 0.5, 0.5], ["Pd", "2e", 0, 0.5, 0.5], ["Pd", "2f", 0, 0.5, 0], ["Pd", "8r", 0.2523, 0.2523, 0.2459]], "relaxed_in": "r²SCAN", "starting_structure": "a calculated one from the Alexandria database"}, "values": {"sites": {"Sc": {"Vzz_1e21_V_per_m2": -0.41, "asymmetry": 0.0, "isotope": "45Sc", "quadrupole_coupling_size_MHz": 2.17, "highest_NQR_line_MHz": 0.465}, "Nb": {"Vzz_1e21_V_per_m2": -2.46, "asymmetry": 0.0, "Vzz_axis": "along c", "isotope": "93Nb", "quadrupole_coupling_size_MHz": 19.0, "highest_NQR_line_MHz": 3.17}, "Pd1": {"Vzz_1e21_V_per_m2": -3.81, "asymmetry": 0.0, "isotope": "105Pd", "quadrupole_coupling_size_MHz": 60.7, "highest_NQR_line_MHz": 18.2}, "Pd2": {"Vzz_1e21_V_per_m2": -4.22, "asymmetry": 0.0, "isotope": "105Pd", "quadrupole_coupling_size_MHz": 67.3, "highest_NQR_line_MHz": 20.2}, "Pd3": {"Vzz_1e21_V_per_m2": 0.92, "asymmetry": 0.41, "isotope": "105Pd", "quadrupole_coupling_size_MHz": 14.7, "highest_NQR_line_MHz": 4.27}, "Pd4": {"Vzz_1e21_V_per_m2": -8.79, "asymmetry": 0.29, "isotope": "105Pd", "quadrupole_coupling_size_MHz": 140, "highest_NQR_line_MHz": 41.4}, "Pd5": {"Vzz_1e21_V_per_m2": -4.7, "asymmetry": 0.89, "isotope": "105Pd", "quadrupole_coupling_size_MHz": 75.0, "highest_NQR_line_MHz": 20.2}}}, "ground_state": {"method": "r²SCAN", "program": "our DFT code", "energy_above_hull_meV_per_atom": 36, "magnetic_order": "none"}, "notes_on_the_results": {"notes": ["By Löwdin's projections, Nb's d orbitals hold 3.93 electrons, and dxy + dx²−y² − (dxz + dyz)/2 − dz² is −0.08, with z along the axis of Vzz. These counts move charge from anions to cations, so they compare only between sites with like neighbours, and to about 0.03 electron. A positive imbalance makes Vzz more positive, but uneven p orbitals, which aren't counted, often outweigh it.", "The gradient at Pd1, Pd2, Pd3, Pd4 and Pd5 is what is left of large parts that cancel. In our repeats of gradients over 0.3 × 10²¹ V/m² that passed our other checks, our DFT code's and VASP's sizes differed by over a quarter at 3 of 36 sites of Pd and 12 of 55 of Pt.", "At Sc, Pd1, Pd2, Pd3, Pd4 and Pd5, a coarser mesh of k-points may change the gradient by up to a quarter, or by 0.04 × 10²¹ V/m² where it is small.", "Where the asymmetry is near 1, Vzz's sign and axis say little."]}, "run_times": {"this_property": ["Our DFT code, r²SCAN single point with electric field gradients (16 atoms, 768 k-points): 28 s on 16 vCPUs (Intel Xeon).", "Our DFT code, r²SCAN single point with electric field gradients (16 atoms, 392 k-points): 74 s on 4 vCPUs (Intel Xeon).", "Our DFT code, r²SCAN single point (16 atoms, 864 k-points): 43 s on 16 vCPUs (Intel Xeon).", "Together these used 24 vCPU-minutes."]}}